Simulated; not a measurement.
{"material": "amorphous Si₀.₈La₀.₂O₁.₉ on monolayer MoTe₂", "family": "amorphous insulators on monolayer channels", "design": {"channel": "MoTe2", "host": "Si", "guest": "La", "share": 0.2, "nitrogen": 0}, "what": "one periodic stack of amorphous Si₀.₈La₀.₂O₁.₉ and monolayer MoTe₂, with two interfaces", "formula": "La10Mo12H8O99Si40Te24", "method": "A stack is periodic, with one perfect trigonal prismatic sheet of 12 formula units between the two faces of a film of the insulator. The film was melted and quenched alone by the learned potential PET-MAD, with every mass set to 25 u, and four hydrogens on each face, which extra anions balance (two H₂O in an oxide). Restraints kept it within 21 Å, the anions apart, and each hydrogen on an anion near its face. That potential, with D3's dispersion, laid the sheet on the film and set the stack's height. Then r²SCAN+rVV10 relaxed its atoms for up to about eight steps at Γ, and r²SCAN at one other k-point lined up the sheet and the film's middle by the potentials at their atoms. The insulator's edges are medians over 6 cells of the glass alone, which PET-MAD quenched and r²SCAN relaxed. They are from PBE0 with 1/ε∞ of exact exchange, in one snapshot of PET-MAD's zero-point and 300 K vibrations. The sheet is cut from the 2H crystal, as r²SCAN+rVV10 relaxes that. Its edges are the free sheet's in HSE06, each moved as spin–orbit coupling moves r²SCAN's. The code is our DFT code, but for the crystal, the spin–orbit shifts and the glass's ε∞, which are VASP's.", "check_against_measurements": {"summary": "This method failed its check, against 20 barriers for holes by photoemission on MoS₂ and WS₂ of one or more layers. A change of insulator was 1.31 eV off (root mean square), where 0.5 was allowed and predicting no change gives 1.28. The values were 1.0 eV off, and the worst, one each of TiO₂ and ZnO, 2.5 eV. Three changes of channel on silica were 0.95 eV off, against 0.57. Six conduction edges by internal photoemission were from 0.4 eV too low to 1.4 eV too high. These figures are from before hydrogen was tethered to the anions in the melt. The channel's gap, which the barrier for electrons subtracts, is unchecked, as are the density, the permittivity and the bonds.", "properties": {}}, "caveats": ["The barriers rest on the dipoles of the film's faces, which the potential and the assumed amount of hydrogen set, and the standard errors leave that out. The potential feels no long-range field, and nothing keeps a film unpolarised. So a stack's barriers are for the film's middle, between faces whose own can differ by 2 eV. An insulator that is grown on a sheet may meet it quite differently, and its screening of the sheet's gap isn't included.", "A stack has a gap if r²SCAN gives it over 0.3 eV at its one k-point. The others are averaged in, and the mean is unsound if they are the majority.", "By our own rule, a cell is partly crystallised if its cations' strongest Bragg peak is over half a perfect crystal's. Glassy ones have 0.15 to 0.4 of it, and some lie between.", "The hybrid's gaps of these glasses can miss those of real films by about 2 eV either way. Silica's is 9.9 eV against a measured 8.9 (Afanas'ev and Stesmans, 2000).", "The quick quench leaves defects in some films, such as molecules of water, or silicon with under four anions."], "against_photoemission": "This very pair wasn't compared. In the check's SiO₂ on multilayer MoTe₂, the insulator's conduction edge over the channel's valence edge is 0.28 eV below one group's measured value. This design may miss by another amount.", "this_stack": {"electron_barrier_ev": 1.652, "hole_barrier_ev": 5.145, "r2scan_gap_at_one_k_point_ev": 1.529}, "mean_of_all_stacks": {"electron_barrier_ev": 2.299, "hole_barrier_ev": 4.497, "percent_with_a_gap": 100.0}, "partly_crystallised": false, "strongest_bragg_peak_of_the_cations": 0.178, "closest_pair_across_without_hydrogen": {"atoms": "Te–O", "angstrom": 3.26}, "hydrogens_on_no_anion": 0, "oxygens_with_two_or_more_hydrogens": 1, "silicons_with_under_four_anions": 0, "quench_ps": 14.4, "structure_from_learned_potential": {"lattice_angstrom": [[12.271, 0.0, 0.0], [-6.135, 10.627, 0.0], [0.0, 0.0, 27.772]], "sites_fractional": [["Mo", 0.1509, 0.6714, 0.069], ["Te", 0.8169, 0.3367, 0.005], ["Te", 0.8186, 0.3392, 0.1343], ["Mo", 0.3194, 0.0072, 0.0695], ["Te", 0.9842, 0.6721, 0.0047], ["Te", 0.9828, 0.6716, 0.1329], ["Mo", 0.1523, 0.1731, 0.0698], ["Te", 0.8177, 0.8388, 0.0051], ["Te", 0.8195, 0.84, 0.1345], ["Mo", 0.3184, 0.5055, 0.0694], ["Te", 0.9853, 0.1723, 0.005], ["Te", 0.9852, 0.1733, 0.1344], ["Mo", 0.4863, 0.8389, 0.0695], ["Te", 0.151, 0.5046, 0.0043], ["Te", 0.1508, 0.5045, 0.1338], ["Mo", 0.4855, 0.3391, 0.07], ["Te", 0.1526, 0.0065, 0.0049], ["Te", 0.1521, 0.0059, 0.1341], ["Mo", 0.6518, 0.6727, 0.0703], ["Te", 0.319, 0.339, 0.0049], ["Te", 0.3187, 0.3393, 0.1344], ["Mo", 0.8188, 0.0064, 0.0698], ["Te", 0.4856, 0.6716, 0.005], ["Te", 0.4847, 0.672, 0.1344], ["Mo", 0.6516, 0.1723, 0.0702], ["Te", 0.3189, 0.8391, 0.0051], ["Te", 0.3195, 0.8397, 0.1332], ["Mo", 0.8174, 0.5042, 0.0689], ["Te", 0.4864, 0.1735, 0.005], ["Te", 0.4856, 0.1727, 0.135], ["Mo", 0.9853, 0.8399, 0.0693], ["Te", 0.6507, 0.5065, 0.0055], ["Te", 0.6526, 0.5054, 0.1345], ["Mo", 0.9844, 0.3388, 0.0694], ["Te", 0.6523, 0.0063, 0.0051], ["Te", 0.6522, 0.0058, 0.1347], ["O", 0.4458, 0.9695, 0.6201], ["Si", 0.8905, 0.1708, 0.5232], ["Si", 0.4024, 0.0425, 0.496], ["O", 0.7159, 0.2129, 0.2448], ["O", 0.1489, 0.3642, 0.4114], ["Si", 0.0557, 0.8576, 0.4227], ["O", 0.7124, 0.673, 0.3988], ["O", 0.0502, 0.4895, 0.5509], ["O", 0.6664, 0.2248, 0.6643], ["O", 0.4245, 0.5498, 0.7962], ["O", 0.5477, 0.1149, 0.5068], ["O", 0.3846, 0.7355, 0.7707], ["Si", 0.4202, 0.6298, 0.7516], ["O", 0.9702, 0.3586, 0.2474], ["Si", 0.6894, 0.1511, 0.7069], ["O", 0.533, 0.5812, 0.5511], ["O", 0.9303, 0.8384, 0.4497], ["O", 0.3906, 0.3347, 0.5367], ["Si", 0.3022, 0.7754, 0.7375], ["Si", 0.5006, 0.436, 0.5694], ["O", 0.8989, 0.0743, 0.6407], ["O", 0.8554, 0.8264, 0.321], ["Si", 0.1498, 0.3393, 0.4699], ["O", 0.356, 0.921, 0.459], ["O", 0.9036, 0.4439, 0.756], ["Si", 0.1409, 0.7647, 0.2722], ["O", 0.2601, 0.2243, 0.365], ["Si", 0.1331, 0.0971, 0.7047], ["Si", 0.6372, 0.209, 0.2916], ["O", 0.7836, 0.3327, 0.84], ["O", 0.6972, 0.1911, 0.3406], ["O", 0.824, 0.2607, 0.5189], ["O", 0.1065, 0.784, 0.4556], ["O", 0.0029, 0.0875, 0.7244], ["O", 0.3201, 0.0445, 0.3479], ["O", 0.4452, 0.1744, 0.6063], ["O", 0.4754, 0.2797, 0.7533], ["La", 0.9138, 0.6529, 0.7688], ["O", 0.0389, 0.5287, 0.6439], ["O", 0.3242, 0.6325, 0.3402], ["Si", 0.3716, 0.9793, 0.3115], ["Si", 0.8357, 0.0479, 0.4288], ["O", 0.9838, 0.9211, 0.5895], ["O", 0.0919, 0.8291, 0.7963], ["O", 0.5658, 0.5157, 0.4661], ["Si", 0.7989, 0.6458, 0.6525], ["Si", 0.5646, 0.6319, 0.4957], ["Si", 0.3382, 0.2245, 0.7752], ["O", 0.918, 0.3136, 0.3875], ["La", 0.2986, 0.4123, 0.3325], ["O", 0.006, 0.1967, 0.5632], ["Si", 0.7781, 0.5225, 0.5591], ["O", 0.2148, 0.9601, 0.6196], ["Si", 0.2998, 0.4272, 0.8207], ["O", 0.2779, 0.0803, 0.7954], ["Si", 0.718, 0.7108, 0.3319], ["Si", 0.2015, 0.9445, 0.7691], ["O", 0.1977, 0.1099, 0.5547], ["O", 0.9585, 0.1249, 0.395], ["O", 0.5852, 0.4228, 0.3767], ["O", 0.0227, 0.7881, 0.2757], ["O", 0.7336, 0.3128, 0.427], ["O", 0.8655, 0.0514, 0.4856], ["O", 0.0965, 0.3112, 0.6553], ["Si", 0.2124, 0.0803, 0.3631], ["O", 0.3232, 0.3084, 0.8165], ["O", 0.8315, 0.5488, 0.5062], ["La", 0.5059, 0.7618, 0.3912], ["O", 0.5818, 0.0025, 0.7001], ["O", 0.1772, 0.4108, 0.7937], ["La", 0.4248, 0.611, 0.6356], ["O", 0.1421, 0.9724, 0.7192], ["O", 0.6988, 0.5821, 0.3094], ["Si", 0.7087, 0.7689, 0.7156], ["O", 0.6258, 0.4233, 0.5635], ["O", 0.4602, 0.4105, 0.2936], ["O", 0.0126, 0.7895, 0.3706], ["O", 0.7326, 0.7365, 0.6585], ["O", 0.2055, 0.2472, 0.479], ["O", 0.8322, 0.4413, 0.5877], ["Si", 0.5695, 0.5223, 0.4083], ["O", 0.6888, 0.4002, 0.9099], ["O", 0.9324, 0.4911, 0.9067], ["O", 0.4992, 0.0829, 0.2866], ["La", 0.7869, 0.8963, 0.5818], ["O", 0.003, 0.281, 0.4819], ["O", 0.3065, 0.9063, 0.7496], ["O", 0.1432, 0.6939, 0.3215], ["Si", 0.7855, 0.7885, 0.4418], ["O", 0.3255, 0.9684, 0.5445], ["O", 0.1572, 0.6688, 0.7273], ["O", 0.9194, 0.2572, 0.7904], ["Si", 0.361, 0.0273, 0.5981], ["Si", 0.5869, 0.4318, 0.3162], ["O", 0.2868, 0.6129, 0.5818], ["O", 0.3477, 0.1367, 0.4821], ["Si", 0.8232, 0.3159, 0.7866], ["O", 0.0753, 0.3021, 0.3231], ["O", 0.7615, 0.9194, 0.7121], ["O", 0.7182, 0.7435, 0.4943], ["O", 0.8081, 0.6434, 0.5928], ["Si", 0.2027, 0.5666, 0.5347], ["O", 0.3202, 0.5485, 0.7094], ["O", 0.8276, 0.1591, 0.7069], ["Si", 0.9881, 0.2224, 0.6194], ["O", 0.616, 0.7513, 0.3284], ["La", 0.5377, 0.3209, 0.6768], ["O", 0.9402, 0.7105, 0.6743], ["O", 0.7602, 0.8945, 0.4173], ["O", 0.1256, 0.6705, 0.2288], ["O", 0.2483, 0.7126, 0.4096], ["La", 0.6633, 0.184, 0.5752], ["Si", 0.2661, 0.7198, 0.3509], ["O", 0.1408, 0.1107, 0.6467], ["O", 0.7128, 0.5131, 0.677], ["O", 0.1537, 0.0039, 0.4145], ["O", 0.83, 0.5695, 0.8402], ["O", 0.4945, 0.6959, 0.4716], ["O", 0.5653, 0.8399, 0.6293], ["O", 0.4627, 0.5479, 0.389], ["O", 0.2705, 0.8995, 0.2688], ["O", 0.0969, 0.0034, 0.3237], ["O", 0.2999, 0.45, 0.8787], ["Si", 0.9616, 0.4401, 0.6002], ["Si", 0.1256, 0.0233, 0.6005], ["Si", 0.7613, 0.2271, 0.3926], ["Si", 0.9985, 0.8552, 0.3216], ["O", 0.5542, 0.6997, 0.7212], ["O", 0.2161, 0.6843, 0.5022], ["O", 0.4643, 0.4391, 0.6245], ["O", 0.2496, 0.2188, 0.7287], ["O", 0.7341, 0.091, 0.4158], ["O", 0.7764, 0.7263, 0.7522], ["Si", 0.8085, 0.454, 0.8725], ["O", 0.3648, 0.7948, 0.6818], ["Si", 0.2852, 0.2043, 0.5126], ["La", 0.9086, 0.4317, 0.469], ["O", 0.3826, 0.8679, 0.3416], ["O", 0.2244, 0.4724, 0.4994], ["Si", 0.8725, 0.0573, 0.6993], ["Si", 0.499, 0.9051, 0.6578], ["O", 0.7678, 0.0628, 0.5603], ["La", 0.126, 0.7392, 0.6518], ["Si", 0.2363, 0.7796, 0.4585], ["O", 0.694, 0.2126, 0.7589], ["Si", 0.0244, 0.2724, 0.3763], ["O", 0.632, 0.338, 0.296], ["La", 0.0858, 0.4239, 0.7242], ["O", 0.9019, 0.2921, 0.6139], ["H", 0.808, 0.2688, 0.2459], ["H", 0.0052, 0.337, 0.2754], ["H", 0.1888, 0.706, 0.2038], ["H", 0.0109, 0.449, 0.2469], ["H", 0.9954, 0.5783, 0.9036], ["H", 0.2725, 0.5081, 0.8877], ["H", 0.6089, 0.3729, 0.8947], ["H", 0.9805, 0.289, 0.8162]]}, "structure_after_r2scan": {"lattice_angstrom": [[12.271, 0.0, 0.0], [-6.135, 10.627, 0.0], [0.0, 0.0, 27.772]], "sites_fractional": [["Mo", 0.1256, 0.6724, 0.0706], ["Te", 0.7912, 0.3369, 0.0071], ["Te", 0.7935, 0.341, 0.1356], ["Mo", 0.2931, 0.0093, 0.0713], ["Te", 0.9593, 0.6743, 0.0064], ["Te", 0.9577, 0.6731, 0.1348], ["Mo", 0.1254, 0.173, 0.0715], ["Te", 0.7925, 0.8407, 0.0068], ["Te", 0.7939, 0.841, 0.1361], ["Mo", 0.2948, 0.5075, 0.0708], ["Te", 0.9596, 0.1729, 0.0062], ["Te", 0.9594, 0.1736, 0.1366], ["Mo", 0.4618, 0.8398, 0.0712], ["Te", 0.1268, 0.5058, 0.0061], ["Te", 0.1269, 0.5048, 0.1346], ["Mo", 0.4602, 0.34, 0.0717], ["Te", 0.127, 0.0083, 0.0062], ["Te", 0.126, 0.007, 0.1364], ["Mo", 0.626, 0.6735, 0.0718], ["Te", 0.2934, 0.3392, 0.0067], ["Te", 0.2931, 0.3404, 0.136], ["Mo", 0.7934, 0.0079, 0.0715], ["Te", 0.461, 0.6738, 0.0061], ["Te", 0.4596, 0.6731, 0.1364], ["Mo", 0.6247, 0.1718, 0.072], ["Te", 0.2941, 0.8413, 0.0069], ["Te", 0.2946, 0.8416, 0.1343], ["Mo", 0.7917, 0.5063, 0.0705], ["Te", 0.4604, 0.1743, 0.0065], ["Te", 0.4596, 0.1738, 0.137], ["Mo", 0.9607, 0.8417, 0.0709], ["Te", 0.6248, 0.5075, 0.0067], ["Te", 0.627, 0.5068, 0.1364], ["Mo", 0.9597, 0.3387, 0.071], ["Te", 0.6269, 0.0073, 0.0066], ["Te", 0.6266, 0.0062, 0.1367], ["O", 0.4528, 0.97, 0.6196], ["Si", 0.9022, 0.1759, 0.5227], ["Si", 0.4149, 0.0477, 0.4941], ["O", 0.7184, 0.2011, 0.2474], ["O", 0.1531, 0.3609, 0.4083], ["Si", 0.0641, 0.8596, 0.4247], ["O", 0.7152, 0.6689, 0.4004], ["O", 0.0613, 0.4939, 0.5479], ["O", 0.6767, 0.2255, 0.6635], ["O", 0.4342, 0.5482, 0.7941], ["O", 0.5599, 0.1209, 0.5056], ["O", 0.3919, 0.7356, 0.771], ["Si", 0.4275, 0.6306, 0.751], ["O", 0.9651, 0.3562, 0.2501], ["Si", 0.6999, 0.1513, 0.7061], ["O", 0.5385, 0.5785, 0.5515], ["O", 0.9351, 0.8337, 0.4507], ["O", 0.3952, 0.3326, 0.5374], ["Si", 0.3117, 0.7757, 0.7368], ["Si", 0.5072, 0.4336, 0.5695], ["O", 0.9119, 0.0822, 0.639], ["O", 0.8619, 0.8244, 0.3256], ["Si", 0.1573, 0.3403, 0.4667], ["O", 0.3692, 0.926, 0.4572], ["O", 0.9044, 0.4433, 0.7557], ["Si", 0.141, 0.7583, 0.2729], ["O", 0.2679, 0.2236, 0.3645], ["Si", 0.1467, 0.1009, 0.701], ["Si", 0.6392, 0.2009, 0.293], ["O", 0.7821, 0.3309, 0.8395], ["O", 0.6907, 0.1745, 0.343], ["O", 0.8365, 0.2661, 0.518], ["O", 0.1195, 0.792, 0.4586], ["O", 0.016, 0.0884, 0.7218], ["O", 0.3222, 0.0376, 0.3506], ["O", 0.4538, 0.1755, 0.6053], ["O", 0.4858, 0.2819, 0.7552], ["La", 0.9085, 0.6487, 0.7705], ["O", 0.0518, 0.5441, 0.6401], ["O", 0.3274, 0.6274, 0.3421], ["Si", 0.3721, 0.9746, 0.3122], ["Si", 0.8435, 0.0452, 0.4301], ["O", 0.9896, 0.9224, 0.5894], ["O", 0.0937, 0.8288, 0.7907], ["O", 0.5689, 0.5113, 0.467], ["Si", 0.7998, 0.6439, 0.6512], ["Si", 0.5697, 0.6289, 0.4961], ["Si", 0.3458, 0.2252, 0.7744], ["O", 0.9208, 0.3057, 0.3843], ["La", 0.3046, 0.4087, 0.3296], ["O", 0.0196, 0.2068, 0.5624], ["Si", 0.785, 0.5242, 0.5573], ["O", 0.2223, 0.9618, 0.6162], ["Si", 0.3073, 0.4296, 0.8197], ["O", 0.2814, 0.0792, 0.7931], ["Si", 0.7245, 0.7065, 0.3334], ["Si", 0.2078, 0.9446, 0.7659], ["O", 0.2, 0.1062, 0.5502], ["O", 0.964, 0.1198, 0.3947], ["O", 0.5924, 0.4188, 0.3784], ["O", 0.0223, 0.7809, 0.2781], ["O", 0.7414, 0.3109, 0.4258], ["O", 0.8752, 0.0514, 0.4869], ["O", 0.1074, 0.3168, 0.6558], ["Si", 0.2173, 0.0787, 0.364], ["O", 0.324, 0.3066, 0.8146], ["O", 0.8388, 0.5511, 0.5043], ["La", 0.511, 0.757, 0.3907], ["O", 0.5931, 0.0027, 0.6984], ["O", 0.1862, 0.418, 0.793], ["La", 0.4326, 0.6095, 0.6354], ["O", 0.1567, 0.9755, 0.7141], ["O", 0.7092, 0.5788, 0.3117], ["Si", 0.7135, 0.771, 0.7135], ["O", 0.6331, 0.4223, 0.5616], ["O", 0.4711, 0.4082, 0.2948], ["O", 0.0243, 0.7894, 0.3729], ["O", 0.7301, 0.7314, 0.6566], ["O", 0.2173, 0.2522, 0.4764], ["O", 0.8421, 0.4451, 0.5852], ["Si", 0.5726, 0.5167, 0.4092], ["O", 0.6803, 0.3979, 0.9087], ["O", 0.9285, 0.4883, 0.9032], ["O", 0.4982, 0.0799, 0.2872], ["La", 0.7935, 0.9012, 0.5813], ["O", 0.0108, 0.28, 0.4796], ["O", 0.3144, 0.9067, 0.7478], ["O", 0.1459, 0.687, 0.3221], ["Si", 0.7905, 0.7844, 0.4429], ["O", 0.3382, 0.9729, 0.5425], ["O", 0.1669, 0.6685, 0.7273], ["O", 0.9258, 0.2613, 0.7913], ["Si", 0.3702, 0.0286, 0.5964], ["Si", 0.5969, 0.4283, 0.3179], ["O", 0.2991, 0.6039, 0.5787], ["O", 0.3596, 0.1414, 0.4803], ["Si", 0.8262, 0.3156, 0.787], ["O", 0.0811, 0.2939, 0.3211], ["O", 0.7738, 0.9224, 0.7083], ["O", 0.7233, 0.7394, 0.4954], ["O", 0.8122, 0.6432, 0.5916], ["Si", 0.214, 0.5684, 0.5322], ["O", 0.328, 0.5495, 0.7088], ["O", 0.8395, 0.1618, 0.7065], ["Si", 0.001, 0.2312, 0.6187], ["O", 0.6213, 0.7451, 0.3287], ["La", 0.543, 0.3175, 0.6781], ["O", 0.9392, 0.7142, 0.6745], ["O", 0.7669, 0.8918, 0.4189], ["O", 0.1254, 0.6614, 0.2312], ["O", 0.2515, 0.7133, 0.4099], ["La", 0.6748, 0.1925, 0.5741], ["Si", 0.2696, 0.716, 0.3512], ["O", 0.1536, 0.1166, 0.6431], ["O", 0.7168, 0.5105, 0.6754], ["O", 0.1568, 0.0069, 0.4161], ["O", 0.8153, 0.5624, 0.8389], ["O", 0.502, 0.6943, 0.4712], ["O", 0.5734, 0.8408, 0.6271], ["O", 0.4662, 0.5411, 0.3889], ["O", 0.2683, 0.8953, 0.2706], ["O", 0.102, 0.0007, 0.3248], ["O", 0.3112, 0.4535, 0.8774], ["Si", 0.9745, 0.4496, 0.5978], ["Si", 0.133, 0.0251, 0.5976], ["Si", 0.7654, 0.2203, 0.3926], ["Si", 0.0048, 0.8521, 0.3237], ["O", 0.5602, 0.7061, 0.7201], ["O", 0.2342, 0.6928, 0.5028], ["O", 0.4733, 0.4369, 0.6249], ["O", 0.2651, 0.2209, 0.7251], ["O", 0.7419, 0.0888, 0.4184], ["O", 0.7778, 0.7266, 0.7507], ["Si", 0.8007, 0.4501, 0.8721], ["O", 0.3756, 0.7954, 0.6815], ["Si", 0.2931, 0.2056, 0.5105], ["La", 0.9153, 0.4339, 0.4662], ["O", 0.3861, 0.8631, 0.3411], ["O", 0.2306, 0.4762, 0.494], ["Si", 0.8857, 0.0614, 0.6973], ["Si", 0.5075, 0.9054, 0.6565], ["O", 0.7797, 0.0707, 0.5608], ["La", 0.1287, 0.7515, 0.6561], ["Si", 0.2482, 0.7851, 0.4588], ["O", 0.7001, 0.2092, 0.7583], ["Si", 0.0285, 0.2655, 0.3741], ["O", 0.6428, 0.3343, 0.2988], ["La", 0.0922, 0.4293, 0.7246], ["O", 0.9165, 0.3026, 0.6132], ["H", 0.8094, 0.2635, 0.2469], ["H", 0.0069, 0.3343, 0.2753], ["H", 0.1522, 0.6922, 0.1987], ["H", 0.009, 0.4467, 0.2478], ["H", 0.9596, 0.5652, 0.9215], ["H", 0.2741, 0.5012, 0.8889], ["H", 0.6122, 0.4088, 0.8976], ["H", 0.9839, 0.2904, 0.818]]}, "definitions": "The barrier for holes is the channel's valence edge less the insulator's, and that for electrons is the insulator's conduction edge less the channel's. By our own rule, the glass's valence edge passes over one filled level for every 20 anions, which in oxides usually puts it 0.2 to 0.7 eV under the highest, and with nitrogen can put it further. Its conduction edge passes over up to as many empty levels that are spread over fewer than ten atoms.", "run_times": ["r²SCAN and HSE06 on the channel in our DFT code, 2 runs (3 to 12 atoms): 17 to 235 s each on 16 vCPUs (AMD EPYC, Intel Xeon).", "melt, quench and vibrations of the glass with PET-MAD, 6 runs (116 atoms): 2,178 to 2,872 s each on 4 vCPUs (AMD EPYC).", "r²SCAN relaxation of the glass in our DFT code, 6 runs (116 atoms): 149 to 492 s each on 16 vCPUs (AMD EPYC).", "levels of the glass in our DFT code, once with HSE06 and twice with dielectric-dependent PBE0, 6 runs (116 atoms): 288 to 485 s each on 16 vCPUs (AMD EPYC, Intel Xeon).", "melt and quench of the film with PET-MAD, 16 runs (157 atoms): 2,256 to 3,420 s each on 4 vCPUs (AMD EPYC).", "relaxation of the sheet on the film with PET-MAD and D3, 16 runs (193 atoms): 603 to 2,028 s each on 4 vCPUs (AMD EPYC).", "r²SCAN+rVV10 relaxation of the stack in our DFT code, 16 runs (193 atoms): 109 to 345 s each on 16 vCPUs (AMD EPYC, Intel Xeon)."]}